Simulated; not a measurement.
{"fragment": "SiH3N(C(CH3)(NCH3))(CH3)", "formula": "SiC4H12N2", "face": "Ru(10-11)", "about": "Part of a network of reactions for the thermal atomic layer deposition of Ru on itself. The slab was cut from the crystal at rev-vdW-DF2's lattice (a = 2.711, c = 4.276 Å), and is 6.5 Å thick, with its lowest 50% of atoms held. In rev-vdW-DF2 its surface energy is 10% above that of the lowest face that was tried, (0001). In rev-vdW-DF2's tests of this slab with Cl, CO and an adatom, a finer k-mesh than the energies' moved an energy of adsorption by up to 0.02 eV (1.0%), a wider cell (where the site was the same) by 0.008 eV (0.4%), and more held layers by 0.09 eV (4.8%), where the percentages are of those energies' mean size.", "method": "Plane-wave PAW DFT. rev-vdW-DF2 made the structures and vibrations, from starts that learned potentials proposed, and r²SCAN+rVV10, optB88-vdW and RPBE are single points on those structures. optB88-vdW is close kin to rev-vdW-DF2, so their agreement shows little, and RPBE has no dispersion, so it binds large fragments too weakly. A star marks what is adsorbed. Each fragment is alone in its cell on a clean face, where a film that grows is crowded and rough. Energies are electronic, with no zero-point energy unless they say so. The slab is Ru56, with its lowest 28 atoms held, in a cell of 0.93 nm² by 27.5 Å, with a dipole correction. Its k-mesh is 2×2 shifted for structures and 3×3 for energies, which are extrapolated from a Gaussian smearing of 0.2 eV. Each energy had a search for lower electronic states. rev-vdW-DF2's also tested for a magnet, and the other methods have spin only where it found one. Free molecules and solids were relaxed in rev-vdW-DF2 too, in cells and meshes of their own, and each method has one cutoff for them and the slab. Atoms count as bonded within 1.22 times the sum of their covalent radii plus 0.1 Å, and hollows of different stacking aren't told apart. Wavenumbers are with the slab held still, so by the reduced mass the stretch of a bond to one of its atoms is too low, by up to about half where that atom is much the lighter.", "search": "The learned potential PET-MAD relaxed 112 starts, which were made by bringing the free molecule down onto the face, so a form that lies behind a barrier isn't among them. It then tried 96 changes to the lowest. Another learned potential relaxed 144 more starts. DFT relaxed 4 of the proposed structures.", "known_errors": ["Against 9 binding energies of H, O and small molecules on Ru, Rh and Ir, derived from measurements, the mean absolute error was 0.33 eV (29% of the mean size) in rev-vdW-DF2, 0.49 (43%) in r²SCAN+rVV10, 0.33 (29%) in optB88-vdW and 0.29 (25%) in RPBE. In rev-vdW-DF2, all of them were too strong. RPBE's error is mostly that of NH₃ and two alkanes, which it binds too weakly or not at all. In rev-vdW-DF2, 7 differences between them of over 0.2 eV (0.61 on average) were 25% off, and 100% had the right sign. So rev-vdW-DF2 missed our pass mark (0.2 eV and 25%, with differences under 50% off and 85% right in sign). Trends between faces are barely tested. No measured case had a halogen, a precursor or a large ligand, or was on Mo or a compound.", "A random 75 early fragments were searched again, about three times as hard and from another seed. In rev-vdW-DF2 that found a state over 0.1 eV lower (3% of a mean formation energy) in 6 of them, by at most 0.8 eV. The larger ones among them had had about 50 to 65 starts on PET-MAD, where later ones have 112."], "first_starts_that_became_something_else_on_PET-MAD": {"SiH2N(C(CH3)(NCH3))(CH3)* + H*": 28, "[CH3][N]1[SiH]2[N]([CH3])[C]12[CH3]* + 2 H*": 13, "SiHN(C(CH3)(NCH3))(CH3)* + 2 H*": 13, "[CH3][N]1[Si]2[N]([CH3])[C]12[CH3]* + 3 H*": 11, "others": 23}, "outcome": "No minimum was found in which it stays whole. In rev-vdW-DF2 the lowest of its starts relaxed to [CH3][N]1[Si]2[N]([CH3])[C]12[CH3]* + 3 H*.", "run_times": ["a search for a fragment's poses with the learned potential PET-MAD (75 atoms): 990 s on 16 vCPUs (AMD EPYC).", "relaxations with a learned potential, and not DFT (75 atoms): 64 s on one shared H100.", "rev-vdW-DF2 relaxation of a slab, 5 runs (56 to 75 atoms): 27 to 1,047 s each on 16 vCPUs (AMD EPYC, Intel Xeon).", "rev-vdW-DF2 single point on a slab, with a search for lower electronic states, 2 runs (56 atoms): 24 to 397 s each on 16 vCPUs (Intel Xeon).", "r²SCAN+rVV10 single point on a slab, with a search for lower electronic states (56 atoms): 128 s on 16 vCPUs (AMD EPYC).", "optB88-vdW single point on a slab, with a search for lower electronic states (56 atoms): 43 s on 16 vCPUs (AMD EPYC).", "RPBE single point on a slab, with a search for lower electronic states (56 atoms): 32 s on 16 vCPUs (AMD EPYC)."]}